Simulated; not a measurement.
{"formula": "YAm6O12", "space_group": "R-3", "property": "plasma frequency and Fermi velocity", "method": {"name": "r²SCAN", "program": "The DFT code and BoltzTraP2 26.3.1", "known_error": "In our tests on 28 metals, its plasma frequencies missed the measured ones by 13% in the median and were mostly too high, most of all in the magnets Fe and FeSn, at 1.7 and 2.6 times the measured."}, "notes": ["BoltzTraP2 interpolated the bands from 376 irreducible k-points. The sums over the Fermi surface are at 300 K, without spin–orbit coupling. The plasma frequency is Drude's, unscreened. All electrons are taken to have one mean free path λ, which isn't calculated. Correlations that make electrons heavier are left out.", "In reality an actinide's 5f bands are much changed by spin–orbit coupling and by correlation, which are left out, so these figures are only a rough guide wherever those bands reach the Fermi level.", "These are the figures of the magnetic order that is given, and can change much with that order.", "The remaining notes are on the crystal's structure and ground state.", "Nearly all the compounds of Am from which the hull is built are copies of like elements' compounds, so a missing competing phase is likelier than usual.", "A partly filled 5f shell has several states in r²SCAN, and a calculation can end in one that is up to 0.1 eV per atom above the lowest, with another gap and another ranking of the magnetic orders. In our tests against measurement, r²SCAN bound trivalent americium too weakly, by about 0.8 eV for each Am atom, and tetravalent by 0.4. So it can make americium divalent where it really isn't.", "r²SCAN can give a metal moments that are too large, or that the real one lacks, and can choose the wrong order."], "caution": "The crystal's structure or ground state is in some doubt; see the notes after the results.", "structure": {"cell": {"a": 10.146, "c": 9.425}, "sites": [["Y", "3a", 0, 0, 0], ["Am", "18f", 0.0479, 0.2558, 0.6567], ["O", "18f", 0.034, 0.223, 0.4002], ["O", "18f", 0.0402, 0.215, 0.8923]], "relaxed_in": "r²SCAN", "starting_structure": "a guess, made by putting other elements into another crystal's structure, with its cell estimated from like compounds, by learned potentials and a fit to DFT's volumes"}, "values": {"plasma_frequency_eV": 0.79, "rms_fermi_velocity_1e5_m_per_s": 0.78, "resistivity_times_mean_free_path_1e-16_ohm_m2": 67.0, "lowest_plasma_frequency_eV": 0.78, "highest_plasma_frequency_eV": 0.79, "resistivity_times_mean_free_path_along_best_axis_1e-16_ohm_m2": 61.8, "resistivity_times_mean_free_path_along_worst_axis_1e-16_ohm_m2": 70.0, "spin_polarisation_of_current_percent": 100}, "ground_state": {"method": "r²SCAN", "program": "dft", "energy_above_hull_meV_per_atom": 14, "magnetic_order": "ferromagnetic"}, "notes_on_the_results": {"notes": ["The plasma frequency is 0.78 eV in the ab plane and 0.79 along c, with a root mean square of 0.79.", "The resistivity times λ is 70.0 × 10⁻¹⁶ Ω m² in the ab plane and 61.8 along c, with a harmonic mean of 67.0.", "The mean plasma frequency is 0.79 eV for the majority spin and 0.00 eV for the minority spin, which add in squares. In these sums the two spins have 0.58 and 0.00 states per eV and atom. With one relaxation time, the current's spin polarisation is 100%, in favour of the majority spin.", "The remaining notes are on the crystal's structure and ground state.", "The ground state's moments on americium are the spins alone, without the orbital moments that spin–orbit coupling brings. The real moments on americium, and their order, may be quite different, or they may vanish.", "r²SCAN puts the filled 5f levels of americium too high and the empty ones too low, which can close a gap, and then makes its magnetic order unreliable. Such salts are usually insulators, so the real crystal may well have a gap."]}, "run_times": {"this_property": ["r²SCAN single point with band energies, 6 runs (19 atoms, 325 k-points, spin-polarised): from 53 s (bands at 50 k-points) to 3.0 min (bands at 320 k-points) on 16 vCPUs, summing to 9.5 min.", "BoltzTraP2, band interpolation and Boltzmann transport, 3 runs (19 atoms, 11 bands): from 4 s (376 irreducible k-points) to 5 s (156 irreducible k-points) on 4 vCPUs (AMD EPYC), summing to 14 s.", "Together these used 2.6 vCPU-hours."]}}